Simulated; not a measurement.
{"material": "amorphous La₀.₅Si₀.₅O₁.₅N₀.₁₇ on Si", "family": "amorphous insulators on silicon, germanium and other cubic channels", "design": {"channel": "Si", "host": "La", "guest": "Si", "share": 0.5, "nitrogen": 0.1}, "what": "one periodic stack of amorphous La₀.₅Si₀.₅O₁.₅N₀.₁₇ and Si(001), with two interfaces", "formula": "La21N9O76Si109", "method": "A stack is periodic, with two abrupt interfaces on Si(001), and has no native oxide, interlayer, hydrogen or fixed charge. The insulator has just enough extra anions to take the electrons of the faces' cut bonds. The insulator was melted and quenched between the faces by the learned potential PET-MAD, with every mass set to 25 u, under restraints that keep the channel whole, its back bonds free of anions, the anions apart and the film unpolarised. Then r²SCAN relaxed it for up to about eight steps at one k-point, with the channel's inner planes held, and lined up the two sides by the potentials at their atoms. The insulator's edges are medians over 6 cells of the glass alone, which PET-MAD quenched and r²SCAN relaxed. They are from PBE0 with 1/ε∞ of exact exchange, in one snapshot of PET-MAD's zero-point and 300 K vibrations. The channel's edges are HSE06's at r²SCAN's lattice, with the valence edge raised as spin–orbit coupling raises r²SCAN's. The code is our DFT code, but for the channel's lattice and spin–orbit shift and the glass's ε∞, which are VASP's.", "check_against_measurements": {"summary": "This method failed its check, against internal photoemission from one group on 12 channels and photoemission from seven groups on silicon. Between channels, a change in the insulator's conduction edge over the channel's valence edge was 0.68 eV off (root mean square), where 0.5 was allowed and predicting no change gives 0.70. A change of insulator was 0.69 eV off for electrons, against 0.64, and 0.87 for holes, against 0.92. Without silica, both were about twice as far off as predicting no change. Against internal photoemission, the conduction edges of insulators other than silica lay 0.5 eV too low on silicon, on average, and 0.5 eV too high on germanium. Barriers for holes were 0.7 eV too high on average, and Al₂O₃'s and HfO₂'s on silicon 0.9 to 2.3 eV too high. Nine of the alloy channels weren't compared, SiGe among them. The channel's gap, which the barrier for electrons subtracts, is unchecked, as are the density, the permittivity and the bonds.", "properties": {}}, "caveats": ["The potential feels no long-range field, and it sets where the ions near the interface end up, and so the interface's dipole. Melting eight pairs again in r²SCAN moved their mean barriers by up to 0.7 eV, and the standard errors leave that out.", "A stack has a gap if r²SCAN gives it over 0.3 eV at its one k-point. The others are averaged in, and the mean is unsound if they are the majority.", "By our own rule, a cell is partly crystallised if its cations' strongest Bragg peak is over half a perfect crystal's. Glassy ones have 0.15 to 0.4 of it, and some lie between.", "The hybrid's gaps of these glasses can miss those of real films by about 2 eV either way. Silica's is 9.9 eV against a measured 8.9 (Afanas'ev and Stesmans, 2000)."], "against_photoemission": "This very pair wasn't compared. In the check's AlLaO₃ on Si, the insulator's conduction edge over the channel's valence edge is within 0.1 eV of one group's measured value, and the barrier for holes is 0.36 eV above what follows from that group's gap of the insulator. In the check's Si₀.₆Hf₀.₄O₂ on Si, the insulator's conduction edge over the channel's valence edge is 0.28 eV above one group's measured value, and the barrier for holes is 1.22 eV above one group's measured value. In the check's LaLuO₃ on Si, the insulator's conduction edge over the channel's valence edge is 0.12 eV below one group's measured value, and the barrier for holes is 0.21 eV above what follows from that group's gap of the insulator. In the check's LaScO₃ on Si, the insulator's conduction edge over the channel's valence edge is 0.18 eV below one group's measured value, and the barrier for holes is within 0.1 eV of what follows from that group's gap of the insulator. In the check's SiO₂ on Si, the insulator's conduction edge over the channel's valence edge is 0.11 eV below the median of 3 series of measurements (whose values span 0.2 eV), and the barrier for holes is 1.13 eV above the median of 5 series of measurements (whose values span 0.5 eV). Nitrogen moves the valence edge, and this design may miss by another amount.", "this_stack": {"electron_barrier_ev": 2.764, "hole_barrier_ev": 1.848, "r2scan_gap_at_one_k_point_ev": 1.186}, "mean_of_all_stacks": {"electron_barrier_ev": 2.485, "hole_barrier_ev": 2.115, "percent_with_a_gap": 70.0}, "partly_crystallised": false, "strongest_bragg_peak_of_the_cations": 0.223, "mean_atom_of_the_channel_faces": {"bonds_to_insulator_anions": 2.0, "bonds_to_insulator_cations": 0.0, "bonds_along_the_face": 0.0, "share_with_under_four_bonds": 0.0}, "largest_force_left_ev_angstrom": 0.05, "quench_ps": 13.8, "structure_from_learned_potential": {"lattice_angstrom": [[10.88, 0.0, 0.0], [0.0, 10.88, 0.0], [0.0, 0.0, 31.486]], "sites_fractional": [["Si", 0.9698, 0.9931, 0.4361], ["Si", 0.2762, 0.2583, 0.4355], ["Si", 0.9941, 0.487, 0.4323], ["Si", 0.2746, 0.7628, 0.4242], ["Si", 0.4755, 0.9714, 0.4304], ["Si", 0.7793, 0.2836, 0.4308], ["Si", 0.4869, 0.4637, 0.4294], ["Si", 0.7615, 0.7795, 0.4377], ["Si", 0.1322, 0.3711, 0.3915], ["Si", 0.3732, 0.1192, 0.3894], ["Si", 0.1177, 0.8797, 0.3925], ["Si", 0.3876, 0.6199, 0.3864], ["Si", 0.6333, 0.3743, 0.3856], ["Si", 0.8725, 0.1278, 0.389], ["Si", 0.6264, 0.8738, 0.3887], ["Si", 0.874, 0.6322, 0.3941], ["Si", 0.0028, 0.2514, 0.3467], ["Si", 0.2447, 0.999, 0.3464], ["Si", 0.9994, 0.7501, 0.3476], ["Si", 0.2512, 0.4981, 0.3461], ["Si", 0.501, 0.2455, 0.3458], ["Si", 0.7482, 0.0021, 0.3457], ["Si", 0.5059, 0.75, 0.3444], ["Si", 0.7543, 0.5086, 0.3461], ["Si", 0.125, 0.125, 0.3023], ["Si", 0.375, 0.375, 0.3023], ["Si", 0.125, 0.625, 0.3023], ["Si", 0.375, 0.875, 0.3023], ["Si", 0.625, 0.125, 0.3023], ["Si", 0.875, 0.375, 0.3023], ["Si", 0.625, 0.625, 0.3023], ["Si", 0.875, 0.875, 0.3023], ["Si", 0.0, 0.0, 0.2592], ["Si", 0.25, 0.25, 0.2592], ["Si", 0.0, 0.5, 0.2592], ["Si", 0.25, 0.75, 0.2592], ["Si", 0.5, 0.0, 0.2592], ["Si", 0.75, 0.25, 0.2592], ["Si", 0.5, 0.5, 0.2592], ["Si", 0.75, 0.75, 0.2592], ["Si", 0.125, 0.375, 0.216], ["Si", 0.375, 0.125, 0.216], ["Si", 0.125, 0.875, 0.216], ["Si", 0.375, 0.625, 0.216], ["Si", 0.625, 0.375, 0.216], ["Si", 0.875, 0.125, 0.216], ["Si", 0.625, 0.875, 0.216], ["Si", 0.875, 0.625, 0.216], ["Si", 0.0, 0.25, 0.1728], ["Si", 0.25, 0.0, 0.1728], ["Si", 0.0, 0.75, 0.1728], ["Si", 0.25, 0.5, 0.1728], ["Si", 0.5, 0.25, 0.1728], ["Si", 0.75, 0.0, 0.1728], ["Si", 0.5, 0.75, 0.1728], ["Si", 0.75, 0.5, 0.1728], ["Si", 0.125, 0.125, 0.1296], ["Si", 0.375, 0.375, 0.1296], ["Si", 0.125, 0.625, 0.1296], ["Si", 0.375, 0.875, 0.1296], ["Si", 0.625, 0.125, 0.1296], ["Si", 0.875, 0.375, 0.1296], ["Si", 0.625, 0.625, 0.1296], ["Si", 0.875, 0.875, 0.1296], ["Si", 0.9973, 0.0021, 0.0847], ["Si", 0.2467, 0.2497, 0.0861], ["Si", 0.9973, 0.5022, 0.088], ["Si", 0.2501, 0.7485, 0.0867], ["Si", 0.4961, 0.0017, 0.0884], ["Si", 0.7536, 0.2476, 0.0851], ["Si", 0.5001, 0.5021, 0.0871], ["Si", 0.7485, 0.7516, 0.0848], ["Si", 0.1148, 0.3729, 0.0452], ["Si", 0.3708, 0.1211, 0.0442], ["Si", 0.1283, 0.8787, 0.0438], ["Si", 0.3726, 0.6191, 0.0435], ["Si", 0.6255, 0.38, 0.0448], ["Si", 0.8717, 0.1176, 0.038], ["Si", 0.615, 0.879, 0.0444], ["Si", 0.8764, 0.6238, 0.0425], ["Si", 0.9786, 0.2689, 0.999], ["Si", 0.271, 0.9771, 0.9992], ["Si", 0.0338, 0.7261, 0.0047], ["Si", 0.2286, 0.506, 0.0029], ["Si", 0.5131, 0.2365, 0.0064], ["Si", 0.7065, 0.0236, 0.9987], ["Si", 0.4722, 0.7696, 0.0029], ["Si", 0.7698, 0.4777, 0.0007], ["La", 0.4415, 0.199, 0.7929], ["La", 0.1911, 0.5491, 0.8264], ["O", 0.7336, 0.7413, 0.6991], ["O", 0.9545, 0.8078, 0.7922], ["O", 0.8284, 0.4161, 0.8798], ["O", 0.622, 0.3653, 0.5499], ["O", 0.4141, 0.5264, 0.8321], ["O", 0.3046, 0.2239, 0.7349], ["O", 0.3741, 0.8736, 0.9815], ["O", 0.253, 0.2034, 0.4828], ["Si", 0.8262, 0.7701, 0.6599], ["Si", 0.4726, 0.4265, 0.864], ["O", 0.8695, 0.1242, 0.5567], ["Si", 0.3864, 0.3945, 0.9334], ["O", 0.1111, 0.0751, 0.6915], ["O", 0.1004, 0.8779, 0.6129], ["Si", 0.8582, 0.5151, 0.9163], ["O", 0.213, 0.0354, 0.9546], ["O", 0.2762, 0.9838, 0.7999], ["O", 0.6155, 0.1406, 0.9882], ["O", 0.1581, 0.2988, 0.657], ["La", 0.7017, 0.0554, 0.5092], ["N", 0.0595, 0.2466, 0.951], ["N", 0.0035, 0.5004, 0.9391], ["O", 0.7698, 0.5015, 0.5037], ["O", 0.3731, 0.4582, 0.6204], ["O", 0.0398, 0.6454, 0.6089], ["Si", 0.4893, 0.1725, 0.5906], ["O", 0.3646, 0.3366, 0.8858], ["O", 0.9226, 0.4562, 0.5819], ["O", 0.2452, 0.674, 0.4653], ["La", 0.7685, 0.1106, 0.6277], ["O", 0.4568, 0.8321, 0.7664], ["O", 0.3688, 0.7969, 0.8413], ["O", 0.4021, 0.1095, 0.627], ["O", 0.4443, 0.2947, 0.9654], ["O", 0.5681, 0.334, 0.8423], ["La", 0.0782, 0.9252, 0.7396], ["O", 0.142, 0.1063, 0.8811], ["N", 0.7382, 0.5398, 0.9506], ["O", 0.9177, 0.2154, 0.673], ["Si", 0.0808, 0.7578, 0.6431], ["O", 0.5947, 0.0811, 0.5719], ["O", 0.1154, 0.3746, 0.8768], ["O", 0.0472, 0.5349, 0.4789], ["O", 0.2158, 0.7217, 0.6607], ["Si", 0.7364, 0.6431, 0.521], ["O", 0.147, 0.2857, 0.5505], ["O", 0.3909, 0.2249, 0.5545], ["La", 0.5826, 0.4894, 0.6082], ["O", 0.8584, 0.3585, 0.9895], ["O", 0.8117, 0.9627, 0.8468], ["O", 0.9779, 0.4839, 0.8098], ["Si", 0.1391, 0.6404, 0.5014], ["N", 0.5004, 0.4934, 0.9144], ["O", 0.7484, 0.5485, 0.8141], ["O", 0.3747, 0.3704, 0.4401], ["N", 0.6911, 0.7439, 0.4837], ["Si", 0.3298, 0.8443, 0.7936], ["La", 0.5715, 0.6954, 0.819], ["La", 0.3967, 0.2981, 0.6727], ["O", 0.2325, 0.7511, 0.7705], ["O", 0.6171, 0.6294, 0.5522], ["La", 0.3277, 0.9761, 0.8807], ["O", 0.8581, 0.6779, 0.5498], ["O", 0.5477, 0.4799, 0.4773], ["O", 0.5653, 0.2699, 0.6214], ["La", 0.0363, 0.9474, 0.5447], ["O", 0.7283, 0.8401, 0.7809], ["O", 0.2127, 0.3351, 0.7989], ["Si", 0.0638, 0.2144, 0.6848], ["Si", 0.6026, 0.6062, 0.9293], ["O", 0.453, 0.8267, 0.6753], ["O", 0.8316, 0.2953, 0.8135], ["O", 0.673, 0.1, 0.6924], ["O", 0.9043, 0.3681, 0.4456], ["O", 0.0733, 0.7678, 0.5114], ["Si", 0.8428, 0.4413, 0.8274], ["La", 0.6077, 0.9113, 0.716], ["O", 0.4824, 0.0825, 0.8621], ["O", 0.2564, 0.4653, 0.7293], ["Si", 0.2094, 0.3349, 0.7467], ["La", 0.8473, 0.6439, 0.7532], ["La", 0.838, 0.8594, 0.9094], ["O", 0.1537, 0.6646, 0.8884], ["O", 0.7507, 0.4526, 0.7271], ["La", 0.4508, 0.7124, 0.5112], ["O", 0.8083, 0.6425, 0.629], ["N", 0.9717, 0.7704, 0.6817], ["La", 0.1801, 0.4563, 0.599], ["O", 0.2196, 0.578, 0.5382], ["N", 0.2466, 0.4399, 0.9525], ["Si", 0.0881, 0.1005, 0.9297], ["O", 0.3782, 0.8585, 0.4456], ["O", 0.9716, 0.0139, 0.9328], ["N", 0.9192, 0.0458, 0.7737], ["O", 0.2189, 0.0507, 0.5501], ["Si", 0.0411, 0.6439, 0.9187], ["O", 0.0075, 0.7557, 0.9533], ["O", 0.5332, 0.4899, 0.6829], ["O", 0.5475, 0.3308, 0.7428], ["Si", 0.2543, 0.1881, 0.5351], ["La", 0.0454, 0.2216, 0.823], ["Si", 0.9046, 0.6008, 0.5914], ["La", 0.779, 0.2211, 0.7398], ["Si", 0.8518, 0.9211, 0.7975], ["O", 0.0692, 0.2846, 0.7347], ["La", 0.3269, 0.9073, 0.6191], ["O", 0.6329, 0.1186, 0.7887], ["O", 0.5412, 0.6924, 0.9659], ["O", 0.1476, 0.6318, 0.9958], ["Si", 0.6562, 0.398, 0.5024], ["Si", 0.109, 0.3851, 0.9275], ["O", 0.5588, 0.5883, 0.7549], ["La", 0.6853, 0.1506, 0.8556], ["O", 0.4053, 0.8117, 0.5643], ["O", 0.858, 0.8952, 0.4505], ["N", 0.7155, 0.2654, 0.4802], ["O", 0.6442, 0.696, 0.8912], ["La", 0.3734, 0.6586, 0.709], ["O", 0.9039, 0.6466, 0.8927], ["O", 0.0001, 0.0639, 0.4798], ["O", 0.5294, 0.0217, 0.4742], ["La", 0.9374, 0.3061, 0.5266], ["O", 0.7182, 0.9579, 0.9534], ["O", 0.7859, 0.8972, 0.637], ["Si", 0.6015, 0.4655, 0.7287]]}, "structure_after_r2scan": {"lattice_angstrom": [[10.88, 0.0, 0.0], [0.0, 10.88, 0.0], [0.0, 0.0, 31.486]], "sites_fractional": [["Si", 0.9729, 0.9982, 0.434], ["Si", 0.2794, 0.2631, 0.4348], ["Si", 0.9932, 0.4906, 0.4285], ["Si", 0.2717, 0.7579, 0.426], ["Si", 0.4777, 0.9698, 0.4298], ["Si", 0.7776, 0.2899, 0.4292], ["Si", 0.4858, 0.4698, 0.4274], ["Si", 0.7673, 0.7824, 0.4363], ["Si", 0.1335, 0.372, 0.3906], ["Si", 0.3763, 0.1219, 0.3899], ["Si", 0.1185, 0.8783, 0.3931], ["Si", 0.3832, 0.6205, 0.3857], ["Si", 0.6313, 0.3777, 0.3841], ["Si", 0.8723, 0.1316, 0.3882], ["Si", 0.6269, 0.8727, 0.388], ["Si", 0.873, 0.6343, 0.392], ["Si", 0.0034, 0.2528, 0.3459], ["Si", 0.2468, 0.9988, 0.347], ["Si", 0.0007, 0.752, 0.3468], ["Si", 0.2509, 0.4976, 0.3451], ["Si", 0.5013, 0.2461, 0.3452], ["Si", 0.7489, 0.0025, 0.3454], ["Si", 0.5044, 0.7498, 0.3441], ["Si", 0.7544, 0.5094, 0.3449], ["Si", 0.125, 0.125, 0.3023], ["Si", 0.375, 0.375, 0.3023], ["Si", 0.125, 0.625, 0.3023], ["Si", 0.375, 0.875, 0.3023], ["Si", 0.625, 0.125, 0.3023], ["Si", 0.875, 0.375, 0.3023], ["Si", 0.625, 0.625, 0.3023], ["Si", 0.875, 0.875, 0.3023], ["Si", 0.0, 0.0, 0.2592], ["Si", 0.25, 0.25, 0.2592], ["Si", 0.0, 0.5, 0.2592], ["Si", 0.25, 0.75, 0.2592], ["Si", 0.5, 0.0, 0.2592], ["Si", 0.75, 0.25, 0.2592], ["Si", 0.5, 0.5, 0.2592], ["Si", 0.75, 0.75, 0.2592], ["Si", 0.125, 0.375, 0.216], ["Si", 0.375, 0.125, 0.216], ["Si", 0.125, 0.875, 0.216], ["Si", 0.375, 0.625, 0.216], ["Si", 0.625, 0.375, 0.216], ["Si", 0.875, 0.125, 0.216], ["Si", 0.625, 0.875, 0.216], ["Si", 0.875, 0.625, 0.216], ["Si", 0.0, 0.25, 0.1728], ["Si", 0.25, 0.0, 0.1728], ["Si", 0.0, 0.75, 0.1728], ["Si", 0.25, 0.5, 0.1728], ["Si", 0.5, 0.25, 0.1728], ["Si", 0.75, 0.0, 0.1728], ["Si", 0.5, 0.75, 0.1728], ["Si", 0.75, 0.5, 0.1728], ["Si", 0.125, 0.125, 0.1296], ["Si", 0.375, 0.375, 0.1296], ["Si", 0.125, 0.625, 0.1296], ["Si", 0.375, 0.875, 0.1296], ["Si", 0.625, 0.125, 0.1296], ["Si", 0.875, 0.375, 0.1296], ["Si", 0.625, 0.625, 0.1296], ["Si", 0.875, 0.875, 0.1296], ["Si", 0.9974, 0.0021, 0.085], ["Si", 0.2469, 0.2496, 0.086], ["Si", 0.9978, 0.5019, 0.0879], ["Si", 0.2507, 0.7477, 0.0867], ["Si", 0.496, 0.0018, 0.0882], ["Si", 0.7535, 0.2477, 0.0849], ["Si", 0.5008, 0.5017, 0.087], ["Si", 0.7487, 0.7511, 0.085], ["Si", 0.115, 0.3723, 0.0451], ["Si", 0.3707, 0.1217, 0.0435], ["Si", 0.1286, 0.8787, 0.0438], ["Si", 0.3738, 0.6191, 0.0431], ["Si", 0.6253, 0.3798, 0.0442], ["Si", 0.8717, 0.1171, 0.0379], ["Si", 0.6153, 0.8779, 0.0446], ["Si", 0.8762, 0.6235, 0.0422], ["Si", 0.9784, 0.2691, 0.9989], ["Si", 0.2712, 0.9764, 0.9988], ["Si", 0.0352, 0.7251, 0.0048], ["Si", 0.2286, 0.5058, 0.0029], ["Si", 0.5142, 0.2356, 0.0055], ["Si", 0.7065, 0.0215, 0.9989], ["Si", 0.4731, 0.7703, 0.0027], ["Si", 0.7714, 0.4769, 0.0001], ["La", 0.4428, 0.217, 0.793], ["La", 0.1925, 0.5513, 0.8271], ["O", 0.7158, 0.7508, 0.6958], ["O", 0.9485, 0.808, 0.7906], ["O", 0.8293, 0.4205, 0.8785], ["O", 0.6031, 0.3815, 0.546], ["O", 0.4193, 0.5277, 0.8317], ["O", 0.3093, 0.2188, 0.7339], ["O", 0.3742, 0.8731, 0.9815], ["O", 0.2532, 0.2037, 0.4812], ["Si", 0.813, 0.7762, 0.6577], ["Si", 0.477, 0.4307, 0.8648], ["O", 0.8661, 0.1329, 0.5547], ["Si", 0.3879, 0.3954, 0.9333], ["O", 0.1165, 0.0643, 0.6895], ["O", 0.0902, 0.871, 0.6114], ["Si", 0.8598, 0.5167, 0.9157], ["O", 0.2122, 0.0338, 0.9542], ["O", 0.257, 0.9663, 0.799], ["O", 0.6165, 0.1389, 0.9879], ["O", 0.1597, 0.2869, 0.6544], ["La", 0.7075, 0.0684, 0.5069], ["N", 0.0593, 0.2457, 0.9512], ["N", 0.0049, 0.4999, 0.9384], ["O", 0.7731, 0.5063, 0.5049], ["O", 0.3657, 0.4677, 0.6228], ["O", 0.0373, 0.6376, 0.6163], ["Si", 0.4878, 0.1776, 0.5885], ["O", 0.3673, 0.3401, 0.8851], ["O", 0.9192, 0.4551, 0.5839], ["O", 0.2572, 0.677, 0.4702], ["La", 0.7644, 0.1109, 0.6263], ["O", 0.4462, 0.8251, 0.7653], ["O", 0.3738, 0.797, 0.8425], ["O", 0.4058, 0.1115, 0.6255], ["O", 0.4469, 0.2921, 0.9639], ["O", 0.5741, 0.3399, 0.843], ["La", 0.0782, 0.9221, 0.7404], ["O", 0.1387, 0.1076, 0.8808], ["N", 0.7398, 0.5402, 0.9503], ["O", 0.9207, 0.2051, 0.6716], ["Si", 0.0698, 0.7622, 0.6465], ["O", 0.5942, 0.0898, 0.5681], ["O", 0.1188, 0.3717, 0.8771], ["O", 0.0475, 0.5446, 0.4732], ["O", 0.2015, 0.7444, 0.6697], ["Si", 0.7475, 0.65, 0.522], ["O", 0.1422, 0.2847, 0.5484], ["O", 0.3858, 0.2284, 0.5533], ["La", 0.5701, 0.5022, 0.6052], ["O", 0.8589, 0.358, 0.9883], ["O", 0.8061, 0.9579, 0.8458], ["O", 0.985, 0.4786, 0.8103], ["Si", 0.1338, 0.6454, 0.5005], ["N", 0.501, 0.4964, 0.9151], ["O", 0.755, 0.5528, 0.8118], ["O", 0.3787, 0.3737, 0.4417], ["N", 0.7101, 0.7519, 0.4844], ["Si", 0.3235, 0.8322, 0.7949], ["La", 0.5745, 0.6965, 0.8184], ["La", 0.4031, 0.3018, 0.6723], ["O", 0.2321, 0.7264, 0.7753], ["O", 0.6251, 0.647, 0.5519], ["La", 0.3242, 0.9781, 0.8791], ["O", 0.8707, 0.6778, 0.5513], ["O", 0.5557, 0.4989, 0.4726], ["O", 0.5629, 0.2784, 0.6181], ["La", 0.0355, 0.9473, 0.5436], ["O", 0.7229, 0.8435, 0.7787], ["O", 0.2162, 0.3374, 0.7962], ["Si", 0.0673, 0.2035, 0.6831], ["Si", 0.605, 0.6078, 0.9294], ["O", 0.4455, 0.8311, 0.6754], ["O", 0.8323, 0.2981, 0.8124], ["O", 0.6692, 0.1036, 0.6908], ["O", 0.9032, 0.3731, 0.4428], ["O", 0.0695, 0.777, 0.5049], ["Si", 0.8463, 0.4447, 0.8263], ["La", 0.5961, 0.9198, 0.7174], ["O", 0.4779, 0.0864, 0.8582], ["O", 0.26, 0.4562, 0.7232], ["Si", 0.2122, 0.3303, 0.744], ["La", 0.8386, 0.6527, 0.7484], ["La", 0.8396, 0.8597, 0.9091], ["O", 0.1556, 0.6673, 0.8891], ["O", 0.7548, 0.4546, 0.7245], ["La", 0.4738, 0.7613, 0.5113], ["O", 0.8009, 0.644, 0.6286], ["N", 0.9545, 0.7772, 0.6824], ["La", 0.1732, 0.4506, 0.6006], ["O", 0.1807, 0.5734, 0.541], ["N", 0.248, 0.4388, 0.9527], ["Si", 0.0875, 0.1004, 0.9297], ["O", 0.3737, 0.8618, 0.4413], ["O", 0.9709, 0.0141, 0.9329], ["N", 0.9141, 0.0469, 0.7726], ["O", 0.2176, 0.0505, 0.5481], ["Si", 0.043, 0.6441, 0.9191], ["O", 0.0073, 0.756, 0.9536], ["O", 0.5373, 0.4953, 0.681], ["O", 0.5495, 0.3358, 0.7405], ["Si", 0.2509, 0.1889, 0.5337], ["La", 0.0464, 0.2286, 0.8227], ["Si", 0.9052, 0.5996, 0.5943], ["La", 0.782, 0.22, 0.7384], ["Si", 0.8474, 0.9219, 0.7962], ["O", 0.0736, 0.2758, 0.7326], ["La", 0.316, 0.9139, 0.6227], ["O", 0.6296, 0.1223, 0.7863], ["O", 0.5446, 0.6963, 0.9656], ["O", 0.1486, 0.6313, 0.9948], ["Si", 0.6532, 0.4108, 0.5004], ["Si", 0.1104, 0.3839, 0.9277], ["O", 0.565, 0.5907, 0.7535], ["La", 0.6845, 0.1484, 0.8533], ["O", 0.397, 0.8099, 0.5685], ["O", 0.8594, 0.9018, 0.445], ["N", 0.7116, 0.2765, 0.4785], ["O", 0.6472, 0.6936, 0.8905], ["La", 0.3721, 0.6582, 0.7085], ["O", 0.9067, 0.6484, 0.8926], ["O", 0.9971, 0.067, 0.4785], ["O", 0.5305, 0.9925, 0.4771], ["La", 0.937, 0.3176, 0.5258], ["O", 0.7176, 0.9545, 0.9538], ["O", 0.7801, 0.8983, 0.6309], ["Si", 0.6061, 0.4693, 0.7264]]}, "definitions": "The barrier for holes is the channel's valence edge less the insulator's, and that for electrons is the insulator's conduction edge less the channel's. By our own rule, the glass's valence edge passes over one filled level for every 20 anions, which in oxides usually puts it 0.2 to 0.7 eV under the highest, and with nitrogen can put it further. Its conduction edge passes over up to as many empty levels that are spread over fewer than ten atoms.", "run_times": ["r²SCAN and HSE06 on the channel's crystal in our DFT code (8 atoms): 26 s on 16 vCPUs (Intel Xeon).", "melt, quench and vibrations of the glass with PET-MAD, 6 runs (101 atoms): 1,865 to 2,825 s each on 4 vCPUs (AMD EPYC).", "r²SCAN relaxation of the glass in our DFT code, 6 runs (101 atoms): 283 to 578 s each on 16 vCPUs (AMD EPYC, Intel Xeon).", "levels of the glass in our DFT code, once with HSE06 and twice with dielectric-dependent PBE0, 6 runs (101 atoms): 199 to 437 s each on 16 vCPUs (AMD EPYC, Intel Xeon).", "melt and quench of the insulator on the channel with PET-MAD, 10 runs (215 atoms): 561 to 1,284 s each on 16 vCPUs (AMD EPYC, Intel Xeon).", "r²SCAN relaxation of the stack in our DFT code, 10 runs (215 atoms): 144 to 646 s each on 16 vCPUs (AMD EPYC, Intel Xeon)."]}